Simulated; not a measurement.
{"formula": "MnAl2O4", "space_group": "Fd-3m", "property": "relaxed structure and ground state", "method": {"name": "r²SCAN", "program": "dft", "in_general": "The crystal is relaxed with density functional theory in a plane-wave PAW code, using r²SCAN, a meta-GGA functional, with spin. DFT starts from a learned potential's guess (PET-MAD or PET-OMat) where that lies near the starting structure, and from the starting structure too where the guess goes far. A few collinear magnetic orders are tried wherever a moment survives, and the relaxation keeps the starting symmetry unless such an order lowers it. All this is at 0 K, for perfectly ordered crystals, without zero-point energy, spin–orbit coupling, a Hubbard U or long-range dispersion forces."}, "structure": {"origin_choice": 2, "cell": {"a": 8.195}, "sites": [["Mn", "8a", 0.125, 0.125, 0.125], ["Al", "16d", 0.5, 0.5, 0.5], ["O", "32e", 0.2663, 0.2663, 0.2663]], "relaxed_in": "r²SCAN", "starting_structure": "a calculated one from the Materials Project", "before_relaxation": {"space_group": "Fd-3m", "origin_choice": 2, "cell": {"a": 8.187}, "sites": [["Mn", "8a", 0.125, 0.125, 0.125], ["Al", "16d", 0.5, 0.5, 0.5], ["O", "32e", 0.2664, 0.2664, 0.2664]]}}, "values": {"volume_Å3_per_atom": 9.83, "density_g_per_cm3": 4.17, "formation_energy_eV_per_atom": -2.933, "cohesive_energy_eV_per_atom": 6.04, "band_gap_eV": 3.2, "least_direct_gap_eV": 3.2, "magnetic_order": "antiferromagnetic", "net_spin_moment_μB_per_formula_unit": 0.0, "largest_atomic_spin_moment_μB": 3.95}, "notes_on_the_results": {"notes": ["Relaxed MnAl₂O₄: space group Fd-3m, 14 atoms in the primitive cell, 9.83 Å³ per atom, 4.17 g/cm³", "Neighbours: Mn has 4 O at 2.01 Å [MnO₄ tetrahedron]. Al has 6 O at 1.92 Å [AlO₆ octahedron, angles 82 to 98°]. O has 3 Al at 1.92 Å and 1 Mn at 2.01 Å. The shortest Al–Al distance is 2.90 Å, Mn–Al 3.40 Å and Mn–Mn 3.55 Å.", "Formation energy: −2.933 eV per atom, from antiferromagnetic δ-Mn (space group Im-3m, lower in r²SCAN than its usual form), fcc Al (space group Fm-3m) and O₂ molecules.", "Magnetism: antiferromagnetic, with no net moment. Spins are opposed in all of the Mn–Mn pairs at 3.55 Å. The spins form alternating (100) layers, 2.0 Å apart. The moments within atomic spheres, whose radii are about 0.4 of each atom's shortest bond and so grow with it, are Mn ±3.95, O ±0.05 μB.", "This is the lowest state found from five collinear starts. On the structure relaxed from parallel spins, rougher runs with fewer k-points give the states these energies in meV per Mn, by the share of Mn–Mn pairs that are opposed: this order (all at 3.55 Å), −40; 3/4 at 3.55 Å, −32; half at 3.55 Å, −24; 1/4 at 3.55 Å, −13.0; parallel, 0. With the full k-points, and relaxed only where that promised a gain, this state lies 40 meV per Mn below parallel spins. This order promised next to none, so its structure is the one to which the parallel start relaxed.", "Band gap (r²SCAN): 3.20 eV, direct, at Γ."]}, "run_times": {"this_calculation": ["r²SCAN single point, 8 runs (spin-polarised): from 4 s (14 atoms, 4×4×4 k-mesh) to 9 s (14 atoms, 7×7×7 k-mesh) on 4 vCPUs (AMD EPYC), summing to 49 s.", "r²SCAN relaxation (14 atoms, 4×4×4 k-mesh, spin-polarised, 5 steps): 7 s on 4 vCPUs (AMD EPYC).", "r²SCAN single point with band energies, 2 runs (14 atoms, 7×7×7 k-mesh, spin-polarised): 13 s (bands at 9 k-points) and 14 s (bands at 32 k-points) on 4 vCPUs.", "Together these used 5.5 vCPU-minutes."]}}